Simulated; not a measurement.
{"material": "amorphous SiO₂/largely crystalline HfO₂ with an oxide layer of Ce", "family": "dipole layers between amorphous silica and largely crystalline hafnia", "design": {"dopant": "Ce", "codopant": null, "share": 50}, "added_cations_1e14_per_cm2": {"Ce": 7.26}, "method": "Learned potentials made this structure. NEP89 quenched the two films, and PET-MAD relaxed them, and then, with every mass set to 25 u, melted the middle of the stack at 5000 K, held it at 3200 K for 4.5 ps, cooled it to 1400 K in 9 ps and then to 100 K, and relaxed it. r²SCAN at 500 eV (PAW, Γ point, dipole correction) then relaxed it for up to 12 steps, towards 0.12 eV/Å. Atoms tagged 0 stayed where the potentials put them, and those tagged 2 moved as one body. The undoped stacks' and crystalline oxides' values were calculated beforehand in the DFT code, with the same PAW files. A threshold shift is the vacuum step of a blank, which is the same stack with a layer of HfO₂, less this stack's.", "check_against_measurements": "This method missed its check: for six elements, differences between mean shifts were 0.32 V off, where 0.25 was allowed and predicting no change gives 0.44. That supports a large change's direction, and not its size. The other quantities are unchecked. No measured shift was compared for Ce.", "limits": "There is no silicon channel, gate metal or fixed charge, and the layer was put at the interface by hand. The potentials have no explicit long-range electrostatics. PET-MAD's energies favour large dipoles more than r²SCAN's do, so it probably exaggerates differences between layers. The slab's free faces can set its gap. The melt's height is fixed by an assumed volume for each oxide, which the added thickness mostly repeats.", "note": "This is one small glass. Its step scatters from glass to glass by 0.6 to 1.2 V, depending on the layer, so only the mean of many is a prediction. A state's shares are as the DFT code divides it among the atoms, and another division would give other shares.", "zero_of_the_shifts": "The blank only adds HfO₂ to HfO₂, which should shift nothing, yet its vacuum step lies 0.26 ± 0.05 V from that of the stack with no layer, for an unknown cause. So the zero of these shifts is unsure by about that much, and those from the blank were mostly more negative than the measured ones.", "threshold_shift_of_all_cells_V": {"mean": -0.481, "standard_error": 0.057, "cells": 124, "mean_from_the_stack_with_no_layer": -0.22}, "r2SCAN": {"vacuum_step_hafnia_less_silica_eV": -1.056, "slab_gap_eV": 0.794, "highest_filled_state_shares": {"O": 0.95, "Si": 0.04, "Hf": 0.0, "Ce": 0.0}, "lowest_empty_state_shares": {"O": 0.03, "Si": 0.0, "Hf": 0.0, "Ce": 0.96}, "threshold_shift_V": 0.322, "largest_force_left_eV_per_angstrom": 0.104, "dopants": {"Ce": {"effective_coordination_number": 4.82, "oxygen_bond_angstrom": 2.219, "share_of_its_oxygens_on_Si": 0.44, "share_of_its_oxygens_on_Hf": 0.58}}, "Si_O_Si_bridges": 39, "oxygens_on_one_Si": 19, "O_O_bonds": 0}, "structure_from_the_learned_potentials": {"cell_angstrom": [10.5, 10.5, 30.0], "elements": "O O Si O O O O O O O Si O O O Si Si O O Si Si O O Si Si O O Si O Si Si O Si Si Si Si Si O Si Si O Si O Si O O O O O Si O O O O O O Si O O O O O O O Si O O Si O O O O O O Hf Hf Hf O O O Hf O O O O O Hf O O O Hf Hf Hf O O O Hf O O O O O Hf O O O O O O O Hf O O O O Hf O Hf O O Hf Hf O O O Hf O O O O O Hf O Hf Hf Hf Hf O Hf O O O Hf O Hf Ce O O Ce Ce O O O O O O O O O Ce Ce O O Ce O Ce Ce O O", "tags": "101000101101001011110110100000111000111111111010111100001000001000010111221122212111221111121222212112122121221211111212211122222221111211122221111111111111111111111111", "positions_angstrom": [[8.335, 8.662, 10.305], [10.096, 2.97, 6.323], [0.26, 10.219, 11.227], [10.276, 7.886, 8.446], [8.275, 9.634, 7.803], [0.673, 5.413, 7.565], [0.546, 6.047, 9.888], [6.567, 9.819, 5.658], [0.585, 2.796, 13.182], [1.251, 0.52, 12.238], [7.968, 6.648, 6.672], [6.628, 2.418, 12.947], [10.433, 0.871, 7.868], [6.603, 4.826, 8.664], [6.994, 4.064, 12.831], [10.237, 1.318, 6.313], [4.654, 3.995, 20.878], [2.095, 5.876, 18.613], [7.014, 1.657, 14.384], [1.951, 1.917, 12.699], [8.426, 7.992, 5.816], [3.695, 7.305, 16.97], [10.125, 4.105, 12.805], [3.906, 7.888, 8.222], [5.691, 10.319, 10.248], [9.047, 0.356, 5.689], [1.273, 0.52, 8.699], [5.052, 3.951, 6.843], [8.095, 9.594, 6.19], [8.754, 8.41, 8.755], [6.767, 2.618, 9.981], [4.922, 9.061, 10.87], [3.141, 2.952, 10.001], [2.573, 0.771, 6.159], [4.541, 2.48, 7.294], [5.128, 10.182, 6.323], [5.988, 7.784, 11.239], [4.952, 4.596, 15.108], [7.516, 8.253, 11.687], [0.015, 8.816, 11.972], [6.038, 4.089, 10.047], [5.876, 4.843, 13.742], [8.338, 0.427, 18.421], [1.92, 4.024, 9.655], [2.518, 1.413, 14.142], [2.347, 10.496, 7.594], [7.969, 9.605, 19.409], [4.578, 6.407, 8.073], [0.346, 4.399, 9.807], [10.137, 4.039, 11.206], [6.834, 4.71, 11.37], [8.562, 4.002, 13.287], [7.896, 7.128, 8.241], [5.435, 1.147, 7.005], [3.135, 2.264, 6.497], [9.962, 4.317, 7.286], [7.229, 9.704, 12.41], [4.354, 2.448, 8.9], [2.32, 7.533, 7.984], [6.473, 6.124, 6.315], [8.878, 5.3, 6.562], [1.109, 0.936, 5.478], [3.96, 8.426, 9.738], [0.96, 6.769, 8.459], [9.624, 3.639, 8.732], [4.681, 8.892, 7.209], [5.628, 5.337, 7.466], [2.038, 1.646, 9.548], [3.78, 10.468, 5.399], [9.479, 0.692, 11.043], [0.452, 2.415, 16.045], [0.884, 9.883, 9.783], [5.906, 5.675, 22.59], [7.161, 2.173, 24.171], [2.138, 1.885, 16.993], [5.528, 1.886, 16.772], [8.629, 5.677, 22.777], [5.906, 2.174, 22.589], [5.869, 0.424, 24.546], [3.413, 4.167, 19.132], [5.867, 7.43, 24.546], [5.41, 8.58, 18.663], [4.604, 3.076, 15.398], [2.379, 6.71, 12.311], [0.614, 3.926, 24.538], [9.745, 7.426, 23.064], [7.202, 4.063, 20.302], [9.909, 3.952, 20.98], [10.327, 8.551, 18.649], [5.858, 7.044, 17.231], [2.361, 5.916, 16.555], [7.163, 9.172, 24.171], [6.83, 1.01, 18.091], [3.381, 2.176, 22.786], [5.909, 9.17, 22.588], [9.743, 3.925, 23.063], [0.615, 0.425, 24.539], [8.162, 7.426, 12.902], [8.631, 9.174, 22.778], [4.664, 5.771, 18.955], [5.351, 8.212, 14.66], [4.493, 7.428, 23.076], [9.157, 10.454, 17.08], [8.31, 7.424, 24.594], [3.055, 3.926, 24.598], [7.316, 7.385, 20.799], [5.867, 3.928, 24.547], [1.82, 3.873, 20.294], [8.308, 3.926, 24.59], [1.906, 9.174, 24.171], [3.861, 0.748, 16.638], [0.613, 7.425, 24.539], [9.849, 9.074, 14.848], [7.501, 7.982, 16.494], [6.093, 5.728, 20.426], [1.402, 10.388, 16.253], [0.212, 2.241, 20.293], [0.657, 5.67, 22.582], [7.102, 6.286, 18.593], [1.907, 5.673, 24.17], [7.162, 5.676, 24.171], [5.278, 0.386, 20.818], [2.28, 9.584, 19.46], [2.966, 2.579, 11.67], [9.744, 0.426, 23.065], [3.378, 9.178, 22.786], [3.054, 0.426, 24.601], [3.379, 5.677, 22.784], [0.654, 2.173, 22.584], [8.31, 0.424, 24.593], [4.495, 0.426, 23.077], [9.885, 7.451, 20.963], [8.71, 7.348, 19.267], [0.692, 9.078, 20.491], [6.193, 9.082, 20.453], [4.495, 3.928, 23.074], [1.854, 7.324, 20.733], [0.153, 8.939, 16.717], [8.364, 0.815, 14.088], [0.656, 9.171, 22.584], [8.627, 2.175, 22.777], [1.908, 2.175, 24.17], [3.053, 7.426, 24.599], [0.674, 5.593, 20.374], [6.264, 2.301, 20.252], [10.339, 0.365, 20.988], [9.844, 5.808, 18.95], [3.336, 7.796, 19.237], [10.401, 0.998, 14.795], [4.77, 7.524, 20.974], [1.452, 1.773, 18.768], [8.991, 1.675, 19.251], [5.937, 0.498, 14.869], [4.454, 4.169, 10.441], [3.558, 5.461, 14.848], [2.527, 8.396, 14.29], [5.736, 5.321, 16.294], [7.158, 2.579, 15.671], [0.55, 7.454, 13.446], [7.484, 8.96, 14.647], [4.146, 9.26, 12.276], [2.637, 3.884, 17.161], [4.116, 7.02, 13.076], [4.762, 2.745, 18.458], [7.397, 0.91, 10.879], [3.719, 10.021, 14.682], [0.832, 7.095, 16.09], [0.227, 5.376, 13.549]]}, "structure_after_r2SCAN": {"cell_angstrom": [10.5, 10.5, 30.0], "elements": "O O Si O O O O O O O Si O O O Si Si O O Si Si O O Si Si O O Si O Si Si O Si Si Si Si Si O Si Si O Si O Si O O O O O Si O O O O O O Si O O O O O O O Si O O Si O O O O O O Hf Hf Hf O O O Hf O O O O O Hf O O O Hf Hf Hf O O O Hf O O O O O Hf O O O O O O O Hf O O O O Hf O Hf O O Hf Hf O O O Hf O O O O O Hf O Hf Hf Hf Hf O Hf O O O Hf O Hf Ce O O Ce Ce O O O O O O O O O Ce Ce O O Ce O Ce Ce O O", "tags": "101000101101001011110110100000111000111111111010111100001000001000010111221122212111221111121222212112122121221211111212211122222221111211122221111111111111111111111111", "positions_angstrom": [[8.404, 8.703, 10.291], [10.096, 2.97, 6.323], [0.398, 10.189, 11.296], [10.276, 7.886, 8.446], [8.275, 9.634, 7.803], [0.673, 5.413, 7.565], [0.573, 6.031, 9.892], [6.567, 9.819, 5.658], [0.835, 2.772, 13.293], [1.423, 0.463, 12.314], [7.968, 6.648, 6.672], [7.084, 2.302, 12.888], [10.433, 0.871, 7.868], [6.603, 4.826, 8.664], [7.344, 3.966, 12.752], [10.237, 1.318, 6.313], [5.543, 3.88, 20.898], [2.965, 5.751, 18.752], [7.57, 1.503, 14.269], [2.146, 1.866, 12.722], [8.426, 7.992, 5.816], [4.451, 7.165, 17.03], [10.434, 4.082, 12.787], [3.906, 7.888, 8.222], [5.815, 10.253, 10.118], [9.047, 0.356, 5.689], [1.273, 0.52, 8.699], [5.052, 3.951, 6.843], [8.095, 9.594, 6.19], [8.754, 8.41, 8.755], [6.783, 2.554, 9.912], [4.977, 9.08, 10.805], [3.176, 2.96, 9.977], [2.573, 0.771, 6.159], [4.541, 2.48, 7.294], [5.128, 10.182, 6.323], [6.044, 7.794, 11.177], [5.492, 4.474, 15.137], [7.554, 8.288, 11.633], [0.167, 8.774, 12.04], [6.116, 4.051, 10.04], [6.256, 4.731, 13.69], [9.098, 0.341, 18.462], [2.028, 4.072, 9.556], [2.905, 1.411, 14.09], [2.347, 10.496, 7.594], [8.784, 9.508, 19.418], [4.578, 6.407, 8.073], [0.438, 4.376, 9.764], [10.402, 3.889, 11.199], [7.066, 4.594, 11.304], [8.877, 4.025, 13.27], [7.896, 7.128, 8.241], [5.435, 1.147, 7.005], [3.135, 2.264, 6.497], [9.962, 4.317, 7.286], [7.356, 9.74, 12.344], [4.354, 2.448, 8.9], [2.32, 7.533, 7.984], [6.473, 6.124, 6.315], [8.878, 5.3, 6.562], [1.109, 0.936, 5.478], [3.96, 8.434, 9.739], [0.96, 6.769, 8.459], [9.624, 3.639, 8.732], [4.681, 8.892, 7.209], [5.628, 5.337, 7.466], [2.004, 1.685, 9.524], [3.78, 10.468, 5.399], [9.631, 0.677, 11.09], [1.08, 2.443, 16.169], [0.963, 9.876, 9.812], [6.831, 5.557, 22.624], [8.086, 2.055, 24.206], [2.832, 1.83, 16.98], [6.232, 1.714, 16.773], [9.554, 5.559, 22.811], [6.832, 2.055, 22.624], [6.794, 0.306, 24.58], [4.287, 4.044, 19.185], [6.792, 7.312, 24.58], [6.241, 8.444, 18.708], [5.26, 2.93, 15.436], [2.859, 6.653, 12.323], [1.539, 3.807, 24.572], [10.67, 7.307, 23.099], [8.08, 3.952, 20.307], [10.794, 3.845, 21.01], [11.116, 8.473, 18.629], [6.589, 6.841, 17.337], [3.054, 5.821, 16.698], [8.088, 9.054, 24.206], [7.601, 0.89, 18.062], [4.306, 2.058, 22.82], [6.834, 9.052, 22.622], [10.668, 3.807, 23.098], [1.54, 0.306, 24.573], [8.152, 7.373, 12.802], [9.556, 9.056, 22.812], [5.549, 5.649, 18.977], [5.744, 8.267, 14.422], [5.418, 7.31, 23.11], [9.922, 10.424, 17.098], [9.235, 7.305, 24.629], [3.98, 3.807, 24.632], [8.204, 7.242, 20.819], [6.792, 3.809, 24.581], [2.698, 3.704, 20.334], [9.233, 3.807, 24.624], [2.831, 9.056, 24.205], [4.515, 0.646, 16.597], [1.538, 7.307, 24.573], [10.409, 8.935, 14.918], [7.933, 7.929, 16.307], [6.976, 5.603, 20.467], [2.039, 10.374, 16.162], [1.051, 2.128, 20.333], [1.582, 5.551, 22.616], [7.99, 6.183, 18.574], [2.832, 5.555, 24.204], [8.087, 5.557, 24.205], [6.191, 0.261, 20.836], [3.083, 9.504, 19.48], [3.048, 2.553, 11.615], [10.669, 0.308, 23.1], [4.304, 9.06, 22.82], [3.979, 0.308, 24.635], [4.304, 5.559, 22.818], [1.578, 2.055, 22.618], [9.235, 0.306, 24.627], [5.42, 0.308, 23.111], [10.757, 7.326, 20.987], [9.609, 7.184, 19.307], [1.518, 8.978, 20.513], [7.069, 8.936, 20.493], [5.42, 3.809, 23.108], [2.704, 7.253, 20.787], [0.901, 8.848, 16.683], [8.905, 0.621, 13.969], [1.581, 9.052, 22.618], [9.552, 2.056, 22.811], [2.833, 2.056, 24.204], [3.978, 7.307, 24.633], [1.574, 5.467, 20.428], [7.14, 2.18, 20.274], [11.182, 0.256, 21.011], [10.752, 5.669, 18.984], [4.178, 7.727, 19.318], [10.751, 1.04, 15.077], [5.66, 7.391, 21.011], [2.193, 1.643, 18.753], [9.73, 1.57, 19.327], [6.483, 0.394, 14.813], [4.56, 4.157, 10.47], [4.093, 5.334, 14.933], [3.049, 8.302, 14.323], [6.385, 5.208, 16.238], [7.869, 2.364, 15.588], [1.147, 7.455, 13.397], [8.007, 8.862, 14.496], [4.318, 9.362, 12.25], [3.4, 3.783, 17.238], [4.628, 6.945, 13.144], [5.592, 2.622, 18.463], [7.576, 0.84, 10.637], [4.214, 10.063, 14.534], [1.544, 6.997, 16.176], [0.539, 5.419, 13.411]]}, "run_times": ["melt and quench of 2 cells with the learned potential PET-MAD, 64 runs (168 atoms): 2,114 to 5,692 s each on 4 vCPUs (AMD EPYC, Intel Xeon).", "r²SCAN relaxation, 128 runs (168 atoms): 595 to 18,327 s each on 16 vCPUs (AMD EPYC, Intel Xeon).", "HSE06 single point, 4 runs (168 atoms): 548 to 1,435 s each on 16 vCPUs (AMD EPYC, Intel Xeon)."]}